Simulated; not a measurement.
{"formula": "LaRhAs", "space_group": "P6_3/mmc", "property": "relaxed structure and formation energy", "method": {"name": "r²SCAN", "program": "dft", "known_error": "On compounds other than oxides and halides in our tests, it missed measured formation enthalpies by 0.06 eV per atom and volumes by 1.6% on average. Its competing phases and elements may have used any of our builds. Put on one zero, their energies agreed within 0.13 meV per atom in nine of ten, but about one magnetic run in fifty ended in another state."}, "notes": ["A learned potential took the relaxation's first steps, and DFT finished it. No distortion of lower symmetry was looked for, except any that an order of spins or orbitals brings, so the crystal may be unstable against one.", "The hull is built from a list of measured and predicted phases of these elements, in the same method. Most of those were relaxed by a learned potential and then loosely by DFT, which in a few left the potential's cell as it was.", "In our tests the cohesive energies of 22 transition metals missed by 0.4 eV per atom on average, and a compound carries its elements' errors in proportion.", "The states at the Fermi level are averaged over about 0.1 eV.", "The formation energy is relative to double hcp La, fcc Rh and black As (not its usual form)."], "structure": {"cell": {"a": 4.266, "c": 8.389}, "sites": [["La", "2a", 0, 0, 0], ["Rh", "2c", "1/3", "2/3", 0.25], ["As", "2d", "1/3", "2/3", 0.75]], "relaxed_in": "r²SCAN", "before_relaxation": {"source": "a calculated one from the Alexandria database", "space_group": "P6_3/mmc", "cell": {"a": 4.292, "c": 8.354}, "sites": [["La", "2a", 0, 0, 0], ["Rh", "2c", "1/3", "2/3", 0.25], ["As", "2d", "1/3", "2/3", 0.75]]}}, "values": {"formation_energy_eV_per_atom": -1.261, "energy_above_hull_meV_per_atom": 23, "cohesive_energy_eV_per_atom": 5.34, "band_gap_eV": 0.0, "states_at_fermi_level_per_eV_per_atom": 0.97, "unenhanced_sommerfeld_coefficient_mJ_per_K2_per_mol_of_atoms": 2.29, "density_g_per_cm3": 7.96, "volume_Å3_per_atom": 22.03, "magnetic_order": "none", "dimensions_of_bonding": 3, "is_polar": false, "nearest_neighbours_Å": {"Rh–As": 2.46, "La–Rh": 3.23}, "neighbours": {"La": "6 Rh at 3.23 Å and 6 As at 3.23 Å [LaAs₆ octahedron, angles 82 to 98°]", "Rh": "3 As at 2.46 Å and 6 La at 3.23 Å [RhAs₃ trigonal plane]", "As": "3 Rh at 2.46 Å and 6 La at 3.23 Å"}, "lowest_mixture_of_other_formulas": [{"formula": "LaRh2As", "space_group": "Cmcm", "share_of_atoms": 0.667, "formation_energy_eV_per_atom": -1.006, "structure_is_by_analogy": true}, {"formula": "LaAs", "space_group": "Fm-3m", "share_of_atoms": 0.333, "formation_energy_eV_per_atom": -1.838, "structure_is_from": "the Materials Project"}], "energy_above_that_mixture_meV_per_atom": 22}, "measured": ["Measured on LaAsRh (I41md): volume 21.84 Å³/atom (diffraction)."], "notes_on_the_results": {"notes": ["Through its 6 As, La shares faces with 2 La, edges with 6 La and 6 Rh, and corners with 12 La (La–As–La 135°) and 6 Rh. Through its 3 As, Rh shares edges with 6 La, and corners with 6 La and 6 Rh (Rh–As–Rh 120°).", "The crystal lies 23 meV per atom above another structure of this formula, a measured one (COD 1532308) in space group I4_1md. That structure has a formation energy of −1.285 eV per atom and 22.0 Å³ per atom, and is listed with 6 atoms in its primitive cell. On its own mesh of k-points, that structure's gap is zero in r²SCAN.", "The relaxed crystal is itself among the listed phases, one built by analogy with a form of CeRhAs.", "No lower state came from starting with parallel or opposed spins. The first, coarse run had moments, which died in the relaxation."]}, "run_times": {"relaxation_and_ground_state": ["The learned potential PET-MAD, first guess at the structure, which DFT may not use (6 atoms): 15 s on 4 vCPUs (AMD EPYC).", "r²SCAN single point, 12 runs: from 5 s (6 atoms, 320 k-points, light settings) to 31 s (12 atoms, 192 k-points, spin-polarised, light settings) on 4 vCPUs, summing to 3.0 min.", "r²SCAN single point, 4 runs (12 atoms, 160 k-points, spin-polarised, light settings): 8 to 18 s each on 16 vCPUs, summing to 44 s.", "r²SCAN relaxation, 2 runs (6 atoms, 405 k-points, spin-polarised, 4 steps): 10 to 14 s each on 16 vCPUs.", "r²SCAN single point with band energies (6 atoms, 405 k-points, bands at 158 k-points): 29 s on 4 vCPUs (Intel Xeon).", "Together these used 33 vCPU-minutes."]}}